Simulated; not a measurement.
{"formula": "In2S5", "space_group": "Cc", "property": "spin–orbit splittings at the band edges", "method": {"name": "r²SCAN with spin–orbit coupling", "program": "dft", "known_error": "In our tests on 11 semiconductors with no atom heavier than tellurium, r²SCAN's split-off energies were typically 5% under the measured ones (in Carrier and Wei, arXiv:cond-mat/0403409), while its gaps are usually too narrow, and its spin splittings have had only one test against measurement (Sakano et al., arXiv:1205.3005)."}, "notes": ["The bands, and so the gap, were made self-consistent with spin–orbit coupling, with no atom moved.", "The remaining notes are on the crystal's structure and ground state.", "The gap in r²SCAN+rVV10 is typically 20 to 30% too narrow, by our tests."], "caution": "The crystal's structure or ground state is in some doubt; see the notes after the results.", "structure": {"cell": {"a": 3.98, "b": 14.93, "c": 11.157, "beta": 94.26}, "sites": [["In", "4a", 0, 0.0127, 0], ["In", "4a", 0.0507, 0.3765, 0.7427], ["S", "4a", 0.0512, 0.0199, 0.2612], ["S", "4a", 0.1035, 0.3167, 0.1374], ["S", "4a", 0.3729, 0.3509, 0.9906], ["S", "4a", 0.4358, 0.2819, 0.2788], ["S", "4a", 0.4979, 0.1122, 1.0104]], "relaxed_in": "r²SCAN+rVV10", "starting_structure": "a guess, made by putting other elements into another crystal's structure, and relaxing or resizing it with learned potentials"}, "values": {"r²SCAN_gap_without_the_coupling_eV": 1.44, "r²SCAN_gap_with_the_coupling_eV": 1.44, "valence_top_at": "Γ", "conduction_bottom_at": "Γ", "valence_spin_splitting_meV": 0, "valence_spin_splitting_coefficient_α_eV_Å": "under 0.05", "conduction_spin_splitting_meV": 0, "conduction_spin_splitting_coefficient_α_eV_Å": "under 0.05"}, "ground_state": {"method": "r²SCAN+rVV10", "program": "dft", "energy_above_hull_meV_per_atom": 73, "magnetic_order": "none"}, "notes_on_the_results": {"notes": ["Without the coupling, neither edge is a threefold level that lies clear of the other bands, so no split-off energy is given.", "Spins at the valence edge: the band's two branches lie within 1 meV of each other. Near Γ they have no splitting that is linear in k, or one with a coefficient under 0.05 eV Å. The fit gives about 0.031, which is too small to be resolved here.", "Spins at the conduction edge: the band's two branches lie within 1 meV of each other. Near Γ they have no splitting that is linear in k, or one with a coefficient under 0.05 eV Å. The fit gives about 0.016, which is too small to be resolved here.", "The remaining notes are on the crystal's structure and ground state.", "The crystal's strongest bonds, judged by their lengths, formed layers before its relaxation, and now form a three-dimensional network.", "Learned potentials relaxed some other structures of this formula and put them higher, and DFT didn't calculate them, so one may still be lower."]}, "run_times": {"this_property": ["r²SCAN single point (14 atoms, 40 k-points): 10 s on 4 vCPUs (AMD EPYC).", "r²SCAN single point (14 atoms, 135 k-points): 10 s on 16 vCPUs (AMD EPYC).", "r²SCAN single point with band energies (14 atoms, 40 k-points, bands at 83 k-points): 33 s on 16 vCPUs (Intel Xeon).", "r²SCAN single point with band energies, 2 runs (14 atoms, 40 k-points): 17 s (bands at 21 k-points) and 19 s (bands at 30 k-points) on 4 vCPUs (AMD EPYC).", "r²SCAN+SOC single point with band energies (14 atoms, 40 k-points, with a search for the band edges over many further k-points): 46 s on 16 vCPUs (AMD EPYC).", "Together these used 27 vCPU-minutes."]}}